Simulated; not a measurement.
{"formula": "Mn4RhPd3", "space_group": "Pmmm", "property": "Bader charges", "method": {"name": "r²SCAN, with Bader's analysis of the density", "program": "our DFT code", "known_error": "In our tests on over 100 crystals, our DFT code's and VASP's mean charges of an element differed by 0.01 e in the median, and by about 0.3 e at most, in perchlorates, where our DFT code's match a calculation with all the electrons."}, "notes": ["A Bader charge is not an oxidation state: in a salt it's usually smaller, and in an alloy it also counts how the atoms share the space.", "Our own script averages the atoms' charges, and gives any maximum of the density on a bond between two like atoms of a non-metal or metalloid to those atoms.", "Electrons between the atoms, as in an electride, count as an atom's unless the density has a maximum there.", "The remaining notes are on the crystal's structure and ground state.", "r²SCAN can give a metal moments that are too large, or that the real one lacks, and can choose the wrong order.", "r²SCAN's large moments on Mn made several metals' volumes over 5% too large in our tests."], "structure": {"cell": {"a": 2.849, "b": 3.571, "c": 11.421}, "sites": [["Mn", "2q", 0, 0, 0.119], ["Mn", "2q", 0, 0, 0.3731], ["Rh", "1f", 0.5, 0.5, 0], ["Pd", "1h", 0.5, 0.5, 0.5], ["Pd", "2t", 0.5, 0.5, 0.2494]], "relaxed_in": "r²SCAN", "starting_structure": "a calculated one from the Alexandria database"}, "values": {"mean_charges_e": {"Mn": 0.78, "Rh": -0.82, "Pd": -0.77}, "mean_basin_volumes_Å3": {"Mn": 11.3, "Rh": 17.6, "Pd": 17.8}}, "ground_state": {"method": "r²SCAN", "program": "our DFT code", "energy_above_hull_meV_per_atom": 6, "magnetic_order": "antiferromagnetic"}, "notes_on_the_results": {"notes": ["The remaining notes are on the crystal's structure and ground state.", "The crystal's relaxation began in space group P4/mmm with 8 atoms in the primitive cell, and didn't keep that symmetry.", "The crystal lies 6 meV per atom above another structure of this formula, one from our own calculations in space group P4/mmm."]}, "run_times": {"this_property": ["Our DFT code, r²SCAN single point with Bader charges (16 atoms, 360 k-points, spin-polarised): 80 s on 16 vCPUs (Intel Xeon)."]}}